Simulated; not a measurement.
{"formula": "Au7P10I", "space_group": "P-31m", "property": "dielectric response", "method": {"name": "r²SCAN perturbation theory, at 0 K", "program": "dft", "known_error": "In our tests against measurements, in r²SCAN, electronic permittivities over 5, in transition metals' compounds, were typically 16% too high (12 crystals), and static ones under 20 in those compounds were 13% off (10, mostly measured at room temperature)."}, "notes": ["In our tests on crystals that have gaps under 1.5 eV and no Pb or Bi, the electronic permittivity was up to 40% off.", "The indices and the reflectance, at normal incidence, hold well below the gap and above the vibrations, and the polarisability is by Clausius and Mossotti's relation. A single permittivity is a mean over directions, and the single index and the reflectance follow from the mean electronic permittivity. The principal indices are listed lowest first, and the birefringence is their spread.", "Tensors have x along a and y in the plane of a and b, and a Born tensor is that of the atom at its site's listed position, with a row for each direction of the field. An element's sites are numbered in the structure's order.", "The listed frequencies are harmonic, at Γ and transverse, with each degenerate set given once. Stability away from Γ wasn't calculated.", "The values leave out spin–orbit coupling.", "The remaining notes are on the crystal's structure and ground state.", "With spin–orbit coupling a gap in r²SCAN is usually too narrow, so it needn't be nearer the real one than the gap without."], "caution": "The crystal's structure or ground state is in some doubt; see the notes after the results.", "values": {"static_permittivity": 17.3, "electronic_permittivity": 14.0, "ionic_permittivity": 3.34, "refractive_index": 3.74, "principal_refractive_indices": [3.415, 3.889, 3.889], "birefringence": 0.474, "reflectance_below_the_gap": 0.334, "electronic_polarisability_Å3_per_formula_unit": 72.8, "static_permittivity_tensor": [[19.5, 0, 0], [0, 19.5, 0], [0, 0, 12.9]], "electronic_permittivity_tensor": [[15.1, 0, 0], [0, 15.1, 0], [0, 0, 11.7]], "born_charges_e": [{"site": "Au1", "mean": 0.23, "tensor": [[0.73, 0, 0], [0, 0.73, 0], [0, 0, -0.77]]}, {"site": "Au2", "mean": -0.09, "tensor": [[-0.62, 0, 0], [0, -0.62, 0], [0, 0, 0.97]]}, {"site": "Au3", "mean": 0.24, "tensor": [[0.02, 0, -0.11], [0, 0.72, 0], [-0.11, 0, -0.03]]}, {"site": "P1", "mean": 0.33, "tensor": [[0.02, -0.17, 0], [0.17, 0.02, 0], [0, 0, 0.95]]}, {"site": "P2", "mean": 0.04, "tensor": [[0.32, 0, 0.23], [0, 0.03, 0], [0.04, 0, -0.22]]}, {"site": "I", "mean": -2.56, "tensor": [[-2.45, 0, 0], [0, -2.45, 0], [0, 0, -2.77]]}], "infrared_active_frequencies_cm-1": [38, 42, 55, 65, 72, 74, 95, 96, 122, 158, 256, 277, 365, 374, 417, 464, 501], "permittivity_that_each_adds": [2.58, 0.0, 0.24, 0.08, 0.11, 0.0, 0.01, 0.25, 0.0, 0.01, 0.0, 0.01, 0.01, 0.0, 0.0, 0.0, 0.02], "other_optical_frequencies_cm-1": [34, 48, 59, 87, 95, 141, 267, 290, 294, 332, 371, 375, 425, 444, 456, 467, 523], "highest_polar_longitudinal_frequency_cm-1": 502}, "structure": {"cell": {"a": 6.236, "c": 11.148}, "sites": [["Au", "2c", "1/3", "2/3", 0], ["Au", "2e", 0, 0, 0.2782], ["Au", "3g", 0.5, 0, 0.5], ["P", "4h", "1/3", "2/3", 0.2079], ["P", "6k", 0.375, 0, 0.301], ["I", "1a", 0, 0, 0]], "relaxed_in": "r²SCAN", "starting_structure": "a measured one from the Crystallography Open Database"}, "ground_state": {"method": "r²SCAN", "program": "dft", "energy_above_hull_meV_per_atom": 0, "magnetic_order": "none"}, "notes_on_the_results": {"notes": ["Of the 3.34 that the ions add to the mean permittivity, 2.58 comes from the vibration at 38 cm⁻¹ (kinetic energy 56% I and 43% Au). The polar vibrations' mean frequency, weighted by what each adds and taken over inverse squares, is 42 cm⁻¹.", "The lowest optical vibration's kinetic energy is 96% Au, and the highest one's 100% P.", "The structure's symmetry forbids piezoelectricity.", "The remaining notes are on the crystal's structure and ground state.", "In our tests on compounds of Rh, Ir, Pd, Pt or Au with oxygen or a halogen, so narrow a gap in r²SCAN was typically 45 to 65% narrower than HSE06's, which may itself be too wide."]}, "run_times": {"this_property": ["r²SCAN DFPT Γ-point phonons, permittivity and Born charges with their ground state (18 atoms, 75 k-points, 144-point k-mesh for the field's response in a reduced basis): 19 min on 16 vCPUs (Intel Xeon).", "r²SCAN DFPT permittivity and Born charges with their ground state (18 atoms, 320 k-points, 1,568-point k-mesh for the field's response in a reduced basis): 17 min on 32 vCPUs (AMD EPYC).", "Together these used 14 vCPU-hours."]}}